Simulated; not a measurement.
{"series": "Adatoms on Al(111) with Ge in a quarter of its top layer", "what_changes": "the adatom", "about": "These values are gathered from the members' own records, and the series may have further members that aren't given here. A pair of members is compared in the methods that have both. The methods disagree on it if two put it in opposite orders, each by more than any stated margin, and it's otherwise too close to tell if one is within that margin. Signs are counted likewise. A percentage is null where the mean size is within the margin. Agreement between methods doesn't show that they're right.", "quantities": [{"quantity": "barrier for hopping, in the easiest direction, in eV", "methods_and_checks": ["Plane-wave PAW in the DFT code. Sites and paths were searched on a learned potential that was corrected to each member's first method, and were converged in every semilocal one, while any hybrid's values are single points. A barrier for hopping is the highest saddle on the lowest route that was found from the adatom's lowest site to a copy of it, less that site's energy. On flat faces, mostly of metals, r²SCAN+rVV10's barriers have a median error of 26% against 87 measurements, which misses our mark of 20%. No strained, capped, alloyed or partly covered metal was among them."], "members": [{"member": "Al", "r²SCAN+rVV10": 0.093, "PBEsol": 0.091, "RPBE": 0.11}, {"member": "Co", "note": "Its own record lists a doubt, and the adatom is only metastable on the surface. A rearranged structure has an adsorption energy of -5.42 eV in r²SCAN+rVV10.", "r²SCAN+rVV10": 0.247, "PBEsol": 0.326}, {"member": "Mo", "note": "Its own record lists a doubt, and the adatom is only metastable on the surface. A rearranged structure has an adsorption energy of -5.82 eV in r²SCAN+rVV10.", "r²SCAN+rVV10": 0.323, "PBEsol": 0.432}], "agreement": {"margin": 0.02, "all methods": {"on_each_member's_sign": {"agree": 3, "disagree": 0}, "on_each_pair's_order": {"agree": 3, "disagree": 0}}, "PBEsol against r²SCAN+rVV10": {"on_each_member's_sign": {"agree": 3, "disagree": 0}, "on_each_pair's_order": {"agree": 3, "disagree": 0}, "mean_difference": 0.062, "mean_absolute_difference_as_percent_of_the_mean_size": 28.7, "mean_absolute_difference_in_changes_between_members_as_percent_of_their_mean_size": 48.3}}}, {"quantity": "barrier for exchange with a surface atom, in eV", "methods_and_checks": ["Plane-wave PAW in the DFT code. Sites and paths were searched on a learned potential that was corrected to each member's first method, and were converged in every semilocal one, while any hybrid's values are single points. In an exchange the adatom takes a surface atom's place, and that atom becomes the adatom. On flat faces, mostly of metals, r²SCAN+rVV10's barriers have a median error of 26% against 87 measurements, which misses our mark of 20%. No strained, capped, alloyed or partly covered metal was among them."], "members": [{"member": "Al", "r²SCAN+rVV10": 0.196, "PBEsol": 0.262, "RPBE": 0.171}, {"member": "Co", "note": "Its own record lists a doubt, and the adatom is only metastable on the surface. A rearranged structure has an adsorption energy of -5.42 eV in r²SCAN+rVV10.", "r²SCAN+rVV10": 0.039, "PBEsol": 0.007}, {"member": "Cu", "note": "Its own record lists a doubt, and the adatom is only metastable on the surface. A rearranged structure has an adsorption energy of -4.26 eV in r²SCAN+rVV10.", "r²SCAN+rVV10": 0.113, "PBEsol": 0.095, "RPBE": 0.131}, {"member": "Mo", "note": "Its own record lists a doubt, and the adatom is only metastable on the surface. A rearranged structure has an adsorption energy of -5.82 eV in r²SCAN+rVV10.", "r²SCAN+rVV10": 0.054}], "agreement": {"margin": 0.02, "all methods": {"on_each_member's_sign": {"agree": 2, "disagree": 0, "too_close_to_tell": 1}, "on_each_pair's_order": {"agree": 3, "disagree": 0}}, "PBEsol against r²SCAN+rVV10": {"on_each_member's_sign": {"agree": 2, "disagree": 0, "too_close_to_tell": 1}, "on_each_pair's_order": {"agree": 3, "disagree": 0}, "mean_difference": 0.00533, "mean_absolute_difference_as_percent_of_the_mean_size": 33.3, "mean_absolute_difference_in_changes_between_members_as_percent_of_their_mean_size": 62.4}, "RPBE against r²SCAN+rVV10": {"on_each_member's_sign": {"agree": 2, "disagree": 0}, "on_each_pair's_order": {"agree": 1, "disagree": 0}, "mean_difference": -0.0035, "mean_absolute_difference_as_percent_of_the_mean_size": 13.9, "mean_absolute_difference_in_changes_between_members_as_percent_of_their_mean_size": 51.8}}}, {"quantity": "adsorption energy, in eV", "methods_and_checks": ["Plane-wave PAW in the DFT code. Sites and paths were searched on a learned potential that was corrected to each member's first method, and were converged in every semilocal one, while any hybrid's values are single points. An adsorption energy is from the clean slab and the free atom, and is negative where the atom binds. Against 26 measured adsorption energies of metal atoms, nearly all on metals, r²SCAN+rVV10's median error is 26% (0.53 eV; always guessing the measured median gives 15%), and it binds too strongly in 21. That misses our mark of 10%."], "members": [{"member": "Al", "r²SCAN+rVV10": -2.787, "PBEsol": -2.952, "RPBE": -2.455}, {"member": "Co", "note": "Its own record lists a doubt, and the adatom is only metastable on the surface. A rearranged structure has an adsorption energy of -5.42 eV in r²SCAN+rVV10.", "r²SCAN+rVV10": -3.273, "PBEsol": -4.475, "RPBE": -3.225}, {"member": "Cu", "note": "Its own record lists a doubt, and the adatom is only metastable on the surface. A rearranged structure has an adsorption energy of -4.26 eV in r²SCAN+rVV10.", "r²SCAN+rVV10": -3.087, "PBEsol": -3.161, "RPBE": -2.46}, {"member": "Mo", "note": "Its own record lists a doubt, and the adatom is only metastable on the surface. A rearranged structure has an adsorption energy of -5.82 eV in r²SCAN+rVV10.", "r²SCAN+rVV10": -2.866, "PBEsol": -4.108, "RPBE": -2.93}, {"member": "W", "note": "Its own record lists a doubt, and the adatom is only metastable on the surface. A rearranged structure has an adsorption energy of -7.85 eV in r²SCAN+rVV10.", "r²SCAN+rVV10": -4.054, "PBEsol": -5.202, "RPBE": -3.922}], "agreement": {"margin": 0.02, "all methods": {"on_each_member's_sign": {"agree": 5, "disagree": 0}, "on_each_pair's_order": {"agree": 8, "disagree": 1, "too_close_to_tell": 1}}, "PBEsol against r²SCAN+rVV10": {"on_each_member's_sign": {"agree": 5, "disagree": 0}, "on_each_pair's_order": {"agree": 9, "disagree": 1}, "mean_difference": -0.766, "mean_absolute_difference_as_percent_of_the_mean_size": 23.8, "mean_absolute_difference_in_changes_between_members_as_percent_of_their_mean_size": 114.7}, "RPBE against r²SCAN+rVV10": {"on_each_member's_sign": {"agree": 5, "disagree": 0}, "on_each_pair's_order": {"agree": 8, "disagree": 1, "too_close_to_tell": 1}, "mean_difference": 0.215, "mean_absolute_difference_as_percent_of_the_mean_size": 7.5, "mean_absolute_difference_in_changes_between_members_as_percent_of_their_mean_size": 56.6}}}]}